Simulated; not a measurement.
{"kind": "the pinning of a ferroelectric domain wall by a point defect", "material": "Hf₀.₅Zr₀.₅O₂ (ordered, in planes that alternate along c)", "phase": "the polar orthorhombic phase (Pca2₁), with its long axis a, its polar and spacer layers of oxygen stacked along b, and its polar axis c. Its non-polar parent is taken as the cubic fluorite", "condition": "on its own relaxed lattice", "wall": "180° wall on (110), with the tetragonal pattern reversed and the polar layers in register", "domains": "B is A under the operation (a,b,−c) about a cation's site of the cubic fluorite. The tetragonal pattern is the oxygen columns' alternating shift along a.", "route": "As the wall moves, the threefold oxygens pass through the cations' plane, into the next tetrahedron along c.", "defect": "La in place of Hf paired with a vacancy of O, with a charge of +1", "site": "at (0, 0, 0) and (0.25, −0.25, 0.25) of the non-polar parent's cell. The oxygen's site has 3 cation neighbours in A and 3 in B", "method": "Plane-wave PAW DFT at 0 K, with no applied field and no zero-point energy, in our DFT code, whose builds are named with the runs below. The main method is r²SCAN+rVV10, on whose forces the structures were relaxed. The periodic cell has 216 sites and two walls, and is 33 Å long. Its vectors are held at the clean cell's, midway through a step. The defect repeats every 8.9 Å along the wall, one to 74 Å², and every energy is for that area. A uniform background balances its charge, with no correction. Its images make a charged sheet, whose field can attract a wall that is more polarisable than a domain. One wall was put at 4 places, 3.6 Å apart. At each, the defect began on its own site, wherever the switching had carried that, and its diffusion wasn't searched. Deep in a domain the defect lies 10.0 Å or more from either wall. Each time DFT relaxed it, the learned potential PET-MAD then relaxed 11 shaken copies, and DFT tried the lowest other forms that it found, and those from the wall's other places, if any. PET-MAD also relaxed up to 24 starts each time with one nearby oxygen moved by about 1 Å. DFT tried up to three low forms from those, and any like forms from the other places, short of a hop, which lowered none of the structures. Switching carries one part of the defect along, and a wall that leaves it behind wasn't calculated. A wall's stated distance leaves out any slide or lean of under a fifth of a step. At its lowest place, the host's moves and any empty site count from a clean cell whose wall lies only about there, which can shift them by 0.1 Å or more. A climbing elastic band joins each place to the next. It began on the clean wall's path, and on another too where PET-MAD found a lower one from other orders of the moving rows. The values in r²SCAN, PBEsol, LDA and HSE06 are single points on the main method's structures, stretched to each one's own lattice, which tend to agree better than separate relaxations would. Our DFT code's energies are on a shifted 2×2×1 k-mesh, at a cutoff of 540 eV (510 in HSE06). Its search for lower electronic states was on for each of those points, which were closed shells, without spin.", "numerical_checks": "For 55 cases in AlN, GaN and ZnO, a cell of 1.5 or 2 times the area, with longer columns, changed 54 bindings by 0.012 eV on average (7% of their mean size, and 0.15 eV at most, though some under 0.04 eV rose by half or more), and one by 0.22 eV, or 46% (GaN's N vacancy with a charge of +3, which took another form in the wider cell). But the barrier through the defect, less the clean wall's, fell in 46 of the 47 that have one, on average by about 100% of its mean size, and in nine enough to change its sign. For three defects in PbTiO₃, at 2.25 times the area, those two changes were 27% and 87%. For six at HfO₂'s Pbca wall, at twice the area, they were 7% and 104%, and for a charged vacancy the second changed sign. At another of HfO₂'s (010) walls three bindings fell by 8 to 38%, most for a charged vacancy that had held the wall partway through a step. So barriers, and such bindings, hold only for the cell that is named. Other walls of fluorites, and the niobates, hadn't been compared so. In 16 cases VASP's bindings on the same structures differed by 4% on average. Three times as many shaken copies changed none of 15 defects in AlN, HfO₂ and PbTiO₃ by over 1 meV, but shakes can miss a lower form altogether. Only fluorites can have had such starts, and the method says if they did. ", "series": ["The 180° wall on (110), with the tetragonal pattern reversed and the polar layers in register, moving so that the threefold oxygens pass through the cations' plane, into the next tetrahedron along c, in Hf₀.₅Zr₀.₅O₂ (ordered, in planes that alternate along c), on its own relaxed lattice, with a defect at (0, 0, 0) and (0.25, −0.25, 0.25) of the non-polar parent's cell, in a supercell of 216 sites, changing the defect", "The 180° wall on (110), with the tetragonal pattern reversed and the polar layers in register, moving so that the threefold oxygens pass through the cations' plane, into the next tetrahedron along c, with La in place of a cation paired with a vacancy of O, with a charge of +1, at (0, 0, 0) and (0.25, −0.25, 0.25) of the non-polar parent's cell, in a supercell of 216 sites, changing the crystal"], "lab_check": "No measured wall energy, barrier or binding energy was found for HfO₂ or ZrO₂, so these values are unchecked. Of the first twelve 180° walls calculated in Hf₀.₅Zr₀.₅O₂, the main method's lowest is the one that is locally Pbca, which is the one that has been imaged (PMC8814215). That is a weak test, since earlier calculations agree. A preprint's line scans find more La at two of HfO₂'s walls than in the domains (arXiv:2603.15041), and our mark, set beforehand, was that La paired with a vacancy binds by over 0.05 eV at more than half of the walls. It does so at four of the six that were calculated, one of them by only 0.07 eV, and the other two give no binding, since the vacancy hops. That too is weak, as it tests only a sign, and our rule for telling a hop was settled after those runs.", "doubts": ["Some of these results are doubtful; see the notes after them."], "frame": "The wall lies in the xy plane, with the domain A above it and B below, and a step moves it upwards, so that B grows. From the non-polar parent, A's cations are shifted against its anions towards +x, and B's towards −x, and at a 90° wall both towards +z as well. A row is a line of atoms along x.", "meanings": "The binding energy is how far the lowest of the wall's places lies below the defect deep in the domain that it prefers. It's about zero or negative for a defect that repels the wall. It's counted from the named site, and another may be far lower even in a domain. The highest climb is the largest rise from any place to a later one as the wall passes, where steps beyond those calculated are taken to have the clean barrier.", "binding_energy_eV": {"r²SCAN+rVV10": 1.061, "r²SCAN": 1.123, "PBEsol": 1.002, "LDA": 0.972, "HSE06": 1.24}, "energy_deep_in_B_less_that_deep_in_A_eV": {"r²SCAN+rVV10": 0.0, "r²SCAN": -0.001, "PBEsol": 0.0, "LDA": 0.0, "HSE06": -0.001}, "clean_wall's_barrier_eV": {"r²SCAN+rVV10": 0.245, "r²SCAN": 0.262, "PBEsol": 0.256, "LDA": 0.257, "HSE06": 0.283}, "highest_climb_to_pass_the_defect_upwards_and_downwards_eV": {"r²SCAN+rVV10": [1.306, 1.306], "r²SCAN": [1.385, 1.385], "PBEsol": [1.258, 1.258], "LDA": [1.229, 1.229], "HSE06": [1.524, 1.525]}, "agreement": "The methods agree on the sign of the defect's binding energy to the wall, and span 22% of the largest value. The methods agree on the sign of the highest climb to pass the defect, in the harder direction, less the clean wall's barrier, and span 22% of the largest value.", "as_the_wall_passes": {"states": ["defect deep in A", "wall 6.4 Å below the pair's middle", "top of band 1", "wall 2.8 Å below the pair's middle", "top of band 2", "wall 0.1 Å below the pair's middle, in a changed form", "top of band 3", "wall 4.5 Å above the pair's middle", "defect deep in B"], "energies_eV": {"r²SCAN+rVV10": [0.0, -0.105, 0.068, -0.146, -0.146, -1.061, 0.229, 0.05, 0.0], "r²SCAN": [0.0, -0.11, 0.086, -0.145, -0.145, -1.124, 0.233, 0.028, -0.001], "PBEsol": [0.0, -0.096, 0.093, -0.119, -0.119, -1.002, 0.233, 0.034, 0.0], "LDA": [0.0, -0.09, 0.091, -0.094, -0.094, -0.972, 0.248, 0.052, 0.0], "HSE06": [0.0, -0.113, 0.106, -0.14, -0.14, -1.242, 0.256, 0.012, -0.001]}}, "in_r²SCAN+rVV10": {"clean_wall_energy_mJ_per_m2": 163, "single_domain": {"lattice_Å": {"a": 5.251, "b": 5.039, "c": 5.063}, "change_of_polarisation_as_the_wall_passes_by_Berry_phases_µC_per_cm2": 134.4}, "deep_in_A": {"La in place of Hf": {"distances_to_the_nearest_counter_ions_Å": [2.19, 2.26, 2.38, 2.39, 2.4, 2.43, 2.99, 3.31], "Bader_charge": 2.11}, "a vacancy of O": {"distances_of_the_nearest_counter_ions_from_the_empty_site_Å": [2.21, 2.34, 2.41, 3.31]}, "from_the_first_part_to_the_second_Å": [0.76, 1.97, 0.63], "furthest_move_of_a_host_atom": "O, by 0.31 Å"}, "deep_in_B": {"La in place of Hf": {"distances_to_the_nearest_counter_ions_Å": [2.19, 2.26, 2.38, 2.39, 2.4, 2.43, 2.99, 3.3], "Bader_charge": 2.11}, "a vacancy of O": {"distances_of_the_nearest_counter_ions_from_the_empty_site_Å": [2.21, 2.34, 2.41, 3.31]}, "from_the_first_part_to_the_second_Å": [-0.76, 1.97, 0.63], "furthest_move_of_a_host_atom": "O, by 0.31 Å"}, "at_the_lowest_of_the_wall's_places": {"La in place of Hf": {"distances_to_the_nearest_counter_ions_Å": [2.19, 2.33, 2.4, 2.42, 2.44, 2.45, 2.74, 2.84], "Bader_charge": 2.14}, "a vacancy of O": {"distances_of_the_nearest_counter_ions_from_the_empty_site_Å": [2.02, 2.06, 2.59, 3.07]}, "from_the_first_part_to_the_second_Å": [0.27, 1.85, 0.76], "furthest_move_of_a_host_atom": "O, by 1.32 Å"}}, "from_the_last_filled_level_to_the_first_empty_one_on_the_k-mesh_deep_in_A_deep_in_B_and_at_the_lowest_place_eV": {"about": "The charged sheet bends the bands across this cell, which can narrow these by 1 eV or more, and in a squat cell its images can widen them. So they're neither the crystal's gap nor a lone defect's level.", "r²SCAN+rVV10": [3.41, 3.42, 4.33], "HSE06": [4.49, 4.5, 5.47], "with_the_walls_and_no_defect": {"r²SCAN+rVV10": 4.6, "HSE06": 5.71}}, "structure_in_r²SCAN+rVV10": {"about": "The atoms within 3.9 Å of the first-named part of the defect at the lowest of the wall's places, in Å from it.", "atoms": ["La 0.000 0.000 0.000", "O -0.566 0.783 -1.964", "O -1.242 -1.962 -0.164", "O -1.300 -0.220 2.003", "O 1.921 1.473 -0.088", "O 1.417 -1.970 -0.212", "O 1.347 -0.204 2.032", "O -1.097 2.389 0.773", "O -2.757 0.608 -0.293", "O 1.842 -0.354 -2.434", "Zr -2.613 1.433 1.715", "Zr 2.516 -1.792 1.627", "O -0.576 -1.845 -2.955", "Zr -2.451 -2.023 1.582", "Zr 2.620 1.638 1.847", "Zr -2.466 1.552 -2.120", "Hf 0.080 -3.620 -0.003", "Zr 2.571 1.583 -2.078", "Hf 0.015 0.138 3.667", "Hf 0.095 3.704 -0.123", "Hf 0.044 -0.039 -3.728", "Zr -2.449 -2.197 -1.978", "O 0.969 -3.194 1.915"]}, "notes_on_the_results": {"doubts": ["In 1 of the 6 relaxed structures, which are marked below, a host atom lies over 1 Å from its place in the clean cell, so the defect has changed its form there. Any value that rests on them includes that change, which in so narrow a cell can take in a whole layer of oxygen. Such a layer can be half reversed, so the wall's stated distances are then only nominal, a lower form at one place may have been refused as another's, and one step's barrier isn't like for like with other defects'.", "The clean barrier in this cell is 20% above that of the same wall in its narrowest cell, for equal areas.", "Band 2 has a well on its way. Between its images the highest climbs, upwards and downwards, are 0.02 and 0.92 eV in r²SCAN+rVV10, while the other values count only its top and its ends."]}, "run_times": ["r²SCAN+rVV10 relaxation of the unit cell in our DFT code, with starts or steps proposed by the learned potential PET-MAD, and its Berry phases (12 atoms): 55 s on 8 vCPUs (AMD EPYC).", "r²SCAN+rVV10 relaxations and elastic bands of a clean wall in our DFT code, with starts or steps proposed by the learned potential PET-MAD and a rough term for long-range fields (108 atoms): 1,569 s on 16 vCPUs (AMD EPYC).", "r²SCAN+rVV10 single points in our DFT code, with a search for lower electronic states, 3 runs (108 to 216 atoms): 423 to 1,826 s each on 16 vCPUs (AMD EPYC).", "r²SCAN+rVV10 relaxations and elastic bands of the clean wall in the defect's cell, in our DFT code, with starts or steps proposed by the learned potential PET-MAD (216 atoms): 3,221 s on 32 vCPUs (AMD EPYC).", "r²SCAN+rVV10 relaxations of the defect with the wall at one place, in our DFT code, with starts or steps proposed by the learned potential PET-MAD, 6 runs (215 atoms): 275 to 900 s each on 16 vCPUs (AMD EPYC, Intel Xeon).", "r²SCAN+rVV10 relaxations in our DFT code, where the defect's forms at the wall's places differed, from each other's, 2 runs (215 atoms): 1,443 to 4,102 s each on 16 vCPUs (Intel Xeon).", "a search by the learned potential PET-MAD for forms of the defect with one anion moved far, and r²SCAN+rVV10 relaxations in our DFT code of any low ones, 6 runs (215 atoms): 259 to 1,156 s each on 16 vCPUs (AMD EPYC, Intel Xeon).", "r²SCAN+rVV10 elastic bands of one step of the wall, in our DFT code, with starts or steps proposed by the learned potential PET-MAD, 3 runs (215 atoms): 1,581 to 2,771 s each on 16 vCPUs (AMD EPYC, Intel Xeon).", "r²SCAN relaxation of the unit cell in our DFT code, with starts or steps proposed by the learned potential PET-MAD, and its Berry phases (12 atoms): 61 s on 8 vCPUs (AMD EPYC).", "r²SCAN single points in our DFT code, with a search for lower electronic states, 2 runs (215 to 216 atoms): 948 to 2,491 s each on 16 vCPUs (AMD EPYC, Intel Xeon).", "PBEsol relaxation of the unit cell in our DFT code, with starts or steps proposed by the learned potential PET-MAD, and its Berry phases (12 atoms): 62 s on 8 vCPUs (AMD EPYC).", "PBEsol single points in our DFT code, with a search for lower electronic states, 2 runs (215 to 216 atoms): 435 to 627 s each on 16 vCPUs (AMD EPYC).", "LDA relaxation of the unit cell in our DFT code, with starts or steps proposed by the learned potential PET-MAD, and its Berry phases (12 atoms): 55 s on 8 vCPUs (AMD EPYC).", "LDA single points in our DFT code, with a search for lower electronic states, 2 runs (215 to 216 atoms): 319 to 552 s each on 16 vCPUs (AMD EPYC, Intel Xeon).", "HSE06 relaxation of the unit cell in our DFT code, with starts or steps proposed by the learned potential PET-MAD (12 atoms): 60 s on 8 vCPUs (AMD EPYC).", "HSE06 single points in our DFT code, with a search for lower electronic states (216 atoms): 140 s on one H100.", "HSE06 single points in our DFT code, with a search for lower electronic states (215 atoms): 19,142 s on 32 vCPUs (Intel Xeon)."]}